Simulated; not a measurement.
{"formula": "SrBi6O4(PO4)4", "space_group": "P-1", "property": "electronic permittivity and Born charges", "method": {"name": "HSE06 perturbation theory, with the ions held, on the structure from r²SCAN", "program": "dft", "known_error": "In our tests of HSE06 on 19 crystals without moments, the electronic permittivity was typically 2% from the measured one, and at worst 35% too low."}, "notes": ["Those differ slightly, which adds to the error of any difference between the runs, and can by itself fail a check.", "The indices and the reflectance, at normal incidence, hold well below the gap and above the vibrations, and the polarisability is by Clausius and Mossotti's relation. A single permittivity is a mean over directions, and the single index and the reflectance follow from the mean electronic permittivity. The principal indices are listed lowest first, and the birefringence is their spread.", "Tensors have x along a and y in the plane of a and b, and a Born tensor is that of the atom at its site's listed position, with a row for each direction of the field. An element's sites are numbered in the structure's order.", "The structure's stability wasn't tested in HSE06.", "The values leave out spin–orbit coupling.", "The remaining notes are on the crystal's structure and ground state.", "With spin–orbit coupling a gap in r²SCAN is usually too narrow, so it needn't be nearer the real one than the gap without."], "caution": "Some of these results are doubtful; see the notes after them.", "structure": {"cell": {"a": 6.979, "b": 7.625, "c": 9.215, "alpha": 107.25, "beta": 93.22, "gamma": 112.18}, "sites": [["Sr", "1a", 0, 0, 0], ["Bi", "2i", 0.1941, 0.6954, 0.6731], ["Bi", "2i", 0.3322, 0.1262, 0.5102], ["Bi", "2i", 0.4352, 0.7892, 0.0837], ["P", "2i", 0.0475, 0.2684, 0.7581], ["P", "2i", 0.3456, 0.3982, 0.2576], ["O", "2i", 0.0477, 0.7891, 0.4142], ["O", "2i", 0.1228, 0.8269, 0.1556], ["O", "2i", 0.1288, 0.261, 0.2782], ["O", "2i", 0.1493, 0.5005, 0.8333], ["O", "2i", 0.2123, 0.1779, 0.76], ["O", "2i", 0.3226, 0.9057, 0.9011], ["O", "2i", 0.353, 0.3261, 0.0844], ["O", "2i", 0.3737, 0.6196, 0.314], ["O", "2i", 0.4449, 0.9702, 0.6343], ["O", "2i", 0.4805, 0.6218, 0.6457]], "relaxed_in": "r²SCAN", "starting_structure": "a measured one from the Crystallography Open Database"}, "values": {"electronic_permittivity": 3.99, "refractive_index": 2.0, "principal_refractive_indices": [1.963, 2.012, 2.02], "birefringence": 0.057, "reflectance_below_the_gap": 0.111, "electronic_polarisability_Å3_per_formula_unit": 50.8, "electronic_permittivity_tensor": [[3.93, 0.1, -0.03], [0.1, 3.97, 0.01], [-0.03, 0.01, 4.07]], "born_charges_e": [{"site": "Sr", "mean": 2.61, "tensor": [[2.66, 0.12, 0.09], [0, 2.48, -0.01], [0.05, -0.13, 2.7]]}, {"site": "Bi1", "mean": 4.35, "tensor": [[4.78, 0.26, 0.03], [0.36, 4.47, -0.43], [-0.14, -0.45, 3.81]]}, {"site": "Bi2", "mean": 4.39, "tensor": [[4.36, 0.16, -0.45], [0.24, 4.34, -0.05], [-0.2, 0.04, 4.46]]}, {"site": "Bi3", "mean": 4.72, "tensor": [[4.53, -0.13, -0.07], [0.12, 4.07, -0.32], [0.04, -0.16, 5.56]]}, {"site": "P1", "mean": 4.08, "tensor": [[4.4, 0.29, -0.08], [0.1, 4.35, 0.9], [-0.35, 0.02, 3.47]]}, {"site": "P2", "mean": 4.05, "tensor": [[3.77, 0.66, 0.01], [-0.68, 4.45, 0.2], [-0.12, 0.29, 3.93]]}, {"site": "O1", "mean": -2.23, "tensor": [[-1.93, -0.42, -0.72], [-0.31, -2.16, -0.47], [-0.65, -0.31, -2.59]]}, {"site": "O2", "mean": -2.18, "tensor": [[-3.0, -0.65, 0.73], [-0.59, -1.76, 0.49], [0.8, 0.57, -1.77]]}, {"site": "O3", "mean": -2.22, "tensor": [[-3.36, -0.83, 0.26], [-0.48, -1.77, 0.02], [0.23, 0.09, -1.54]]}, {"site": "O4", "mean": -2.26, "tensor": [[-1.17, -0.24, -0.27], [-0.05, -3.61, -0.46], [-0.26, -0.34, -2.0]]}, {"site": "O5", "mean": -2.3, "tensor": [[-3.37, 0.52, 0.42], [0.6, -1.46, 0.1], [0.17, 0.25, -2.05]]}, {"site": "O6", "mean": -2.42, "tensor": [[-1.43, -0.17, -0.54], [-0.22, -2.7, -0.16], [-0.68, -0.01, -3.15]]}, {"site": "O7", "mean": -2.13, "tensor": [[-1.89, -0.12, 0.94], [0.2, -1.48, -0.25], [0.92, -0.24, -3.01]]}, {"site": "O8", "mean": -2.27, "tensor": [[-1.37, -0.02, -0.22], [0.08, -3.24, -0.7], [-0.19, -0.61, -2.18]]}, {"site": "O9", "mean": -2.65, "tensor": [[-2.4, 0.17, 0.39], [-0.06, -2.78, 0.58], [0.68, 0.47, -2.77]]}, {"site": "O10", "mean": -2.25, "tensor": [[-3.23, 0.46, -0.48], [0.67, -1.98, 0.55], [-0.28, 0.44, -1.54]]}]}, "ground_state": {"method": "r²SCAN", "program": "dft", "energy_above_hull_meV_per_atom": 0, "magnetic_order": "none"}, "notes_on_the_results": {"notes": ["The field's k-mesh was a little too coarse. So HSE06's response is corrected by two thirds of the change that r²SCAN shows from that mesh to a converged one, since HSE06's electronic permittivity changed by about that share in our tests. Uncorrected, the mean electronic permittivity is 3.96.", "The remaining notes are on the crystal's structure and ground state.", "Without spin–orbit coupling, a wide gap in r²SCAN of an oxide of Bi is typically within about 10% of the measured edge of absorption."]}, "run_times": {"this_property": ["HSE06 single point (31 atoms, 8 k-points): 21 s on 16 vCPUs (AMD EPYC).", "HSE06 DFPT permittivity and Born charges with their ground state (31 atoms, 8 k-points): 19 min on 16 vCPUs (AMD EPYC).", "r²SCAN DFPT permittivity and Born charges with their ground state (31 atoms, 8 k-points): 1.8 min on 16 vCPUs (AMD EPYC).", "r²SCAN DFPT permittivity and Born charges with their ground state (31 atoms, 24 k-points, further k-points of its own for the field's response): 35 s on 16 vCPUs (AMD EPYC).", "Together these used 5.7 vCPU-hours."]}}